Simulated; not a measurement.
{"formula": "CaV4O9", "space_group": "P4/n", "property": "barrier to an ion's migration", "of": {"ion": "Ca", "charge": 2, "mechanism": "vacancy", "path": "the easiest"}, "method": {"name": "r²SCAN+U (U = 1 eV on V) in a supercell, on paths from nudged elastic bands in the learned potential PET-OMat", "program": "The DFT code, with UPET 0.3.1 and ASE 3.30 for the paths"}, "notes": ["The barrier is the least energy, above the lowest form of one isolated vacancy, at which the hops that were found join into an endless path. The energy to make the vacancy, its binding to other defects, and zero-point motion are left out.", "The supercell has 56 atoms and repeats every 8.3 Å, with the crystal's lattice held. The vacancy is made by removing Ca²⁺, against a uniform background charge, so no polaron goes with it.", "The potential's own figures and the size corrections come from structures that the learned potential PET-OMat relaxed and DFT didn't. The potential was trained on PBE, and has no notion of charge.", "Each energy has its own size correction, for the strain between the defect and its periodic copies, which the potential finds in a cell of 224 atoms. By a sum over point charges, the charge's interaction with its copies makes the barrier too high by about 2.5 eV divided by the static permittivity, which wasn't calculated.", "The search follows a limited number of forms and hops, and can miss a lower path.", "Fixed settings of the search for hops, unless a run says otherwise: BFGS relaxes the defect's forms to 0.015 eV/Å or for 150 steps, whichever comes first. Each hop is first relaxed halfway along, in up to 5 of the roomiest ways past the atoms in between. Only hops that may bear on a barrier, and a few more, get a band, by one of those ways. Another way gets one only if its middle lies below that band's top, so a lower way can be missed. A band starts with 5 to 9 images between its ends, and has springs of 1 eV/Å² and the improved tangent. FIRE moves it to 0.3 eV/Å or for 25 steps, and then, with its top image climbing and looser limits for the others, to 0.04 eV/Å or for 80 steps. A band that passes a resting place is split there. A top image that hasn't settled is then moved on its own, by BFGS. A hop is given up if its ends relax to other places, if over 0.12 eV/Å is left on its top image, or if an atom jumps over 2.2 Å between images. In a larger cell BFGS relaxes each form and saddle to 0.01 eV/Å or for 110 steps, with a saddle kept from moving along its band. Any band still running 120 minutes into the search is stopped, and so is any relaxation at 180 minutes.", "Fixed settings of DFT's correction of a hop: it takes up to 10 quasi-Newton steps, which start from the potential's force constants and move no atom over 0.2 Å. They end once the next is predicted to change the energy by under 0.02 eV, or 0.06 after the last that is allowed, and that change is added. A saddle whose first forces reach 0.15 eV/Å (rms) is also tested by a step off it, if any step is left.", "The remaining notes are on the crystal's structure and ground state.", "r²SCAN+U can choose the wrong magnetic order, or give one to a crystal that really has none.", "A U can give moments to a compound with one d electron that really has none, as it does the metal SrVO₃, and VO₂, whose ions really pair."], "caution": "Some of these results are doubtful; see the notes after them.", "values": {"barrier_eV": 4.35, "path_crosses_the_crystal": "along c", "hops_calculated_in_DFT": [{"between": "two Ca sites", "length_Å": 5.01, "direction": "along c", "saddle_above_the_lowest_form_eV": 4.35}], "neighbours_of_the_moving_ion": {"at_the_limiting_saddle": "4 O at 2.10 Å and 4 V at 2.72 Å", "nearest_other_atom_there": "O at 3.14 Å", "nearest_O_there_had_they_not_moved": "1.97 Å", "nearest_O_when_it_is_on_its_lattice_site": "8 at 2.42 to 2.45 Å"}, "size_correction_in_the_barrier_eV": -0.53, "by_the_learned_potential_alone": {"barrier_eV": 4.49, "energies_along_the_limiting_hop_without_size_correction_eV": [0.0, 0.51, 1.47, 2.27, 3.05, 4.28, 5.03, 3.94, 1.83, 0.36, 0.0], "limiting_hop_bows_by_Å": 0.0}}, "structure": {"origin_choice": 2, "cell": {"a": 8.302, "c": 5.012}, "sites": [["Ca", "2c", 0.25, 0.25, 0.3363], ["V", "8g", 0.0366, 0.6589, 0.1304], ["O", "2a", 0.25, 0.75, 0], ["O", "8g", 0.0005, 0.3225, 0.5557], ["O", "8g", 0.0435, 0.1431, 0.0338]], "relaxed_in": "r²SCAN+U (U = 1 eV on V)", "starting_structure": "a measured one from the Crystallography Open Database"}, "ground_state": {"method": "r²SCAN+U", "program": "dft", "energy_above_hull_meV_per_atom": 8, "magnetic_order": "antiferromagnetic", "kind_of_order_is_decided_in_this_method": false}, "notes_on_the_results": {"notes": ["The supercell's net moment is 0.0 μB with the vacancy at rest, and 0.0 at the saddle. Each was started from one pattern of spins, and other states of the spins or orbitals, which weren't searched, could shift the barrier.", "On the potential's vacancy and saddle, r²SCAN+U found forces of 0.30 eV/Å (rms). Relaxing them in r²SCAN+U moved atoms by up to 0.09 Å. That took 1 step for the vacancy and 1 step for the saddle.", "No barrier is given for all three directions, since Ca's sites don't join up in all three directions by hops of up to 5.8 Å, the longest that the search follows in so small a supercell.", "The potential's own barrier is rough, as any over 3 eV is, since a potential learns few cells that are so squeezed. To the potential this lattice is squeezed, with a mean pressure of 4.1 GPa, which can shift its own values. PET-OMat learned the oxides and fluorides of V with a Hubbard U. PET-OMat takes no spins as input, and learned mostly from parallel ones.", "In the supercell the potential has 5.03 eV for the saddle that limits its own easiest path, and on the same structures, with no atom moved, a second potential, MACE-MPA-0, has 4.96 eV.", "The remaining notes are on the crystal's structure and ground state.", "Learned potentials relaxed some other structures of this formula and put them higher, and DFT didn't calculate them, so one may still be lower.", "The magnetic order is undecided, since the lowest states are too close to rank with confidence."]}, "run_times": {"this_property": ["The learned potential PET-OMat, relaxations and nudged elastic bands for a vacancy's hops, then single points of the smaller cell in MACE-MPA-0 (55 atoms, at least 1 path, minima and saddles relaxed again with 223 atoms): 3.6 min on 16 vCPUs (AMD EPYC).", "The learned potential PET-OMat, finite-difference Hessian to precondition DFT's steps, 2 runs (55 atoms): 33 to 34 s each on 4 vCPUs (AMD EPYC).", "r²SCAN+U single point, 5 runs (55 atoms, 1 k-point, spin-polarised, charged cell): 30 to 35 s each on 4 vCPUs (AMD EPYC), summing to 2.7 min.", "Together these used 73 vCPU-minutes."]}}